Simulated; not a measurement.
{"step": "cyclo[C(CH3)(SiI)CHCHCHCH]* → cyclo[C(CH3)(Si)CHCHCHCH]* + I*", "face": "HfSi(210)", "about": "Part of a network of reactions for the thermal atomic layer deposition of HfSi on itself. The slab was cut from the crystal at rev-vdW-DF2's lattice (a = 6.878, b = 3.778, c = 5.234 Å), and is 6.0 Å thick, with its lowest 42% of atoms held and Si outermost. In rev-vdW-DF2 it had the lowest surface energy of 39 endings of 9 low-index faces that aren't polar, each in its smallest cell, at chemical potentials midway between those of the film's equilibria with its two neighbouring solids. In rev-vdW-DF2's tests of this slab with Cl, CO and an adatom, a finer k-mesh than the energies' moved an energy of adsorption by up to 0.004 eV (0.2%), a wider cell (where the site was the same) by 0.009 eV (0.5%), and more held layers by 0.07 eV (4.1%), where the percentages are of those energies' mean size.", "method": "Plane-wave PAW DFT in our DFT code. rev-vdW-DF2 made the structures and vibrations, from starts that learned potentials proposed, and r²SCAN+rVV10, optB88-vdW and RPBE are single points on those structures. optB88-vdW is close kin to rev-vdW-DF2, so their agreement shows little, and RPBE has no dispersion, so it binds large fragments too weakly. A star marks what is adsorbed. Each fragment is alone in its cell on a clean face, where a film that grows is crowded and rough. Energies are electronic, with no zero-point energy unless they say so. The slab is Hf24Si24, with its lowest 20 atoms held, in a cell of 1.07 nm² by 25 Å, with a dipole correction. Its k-mesh is 2×2 shifted for structures and 3×3 for energies, which are extrapolated from a Gaussian smearing of 0.2 eV. Each energy had a search for lower electronic states. rev-vdW-DF2's also tested for a magnet, and the other methods have spin only where it found one. Wavenumbers are with the slab held still, so by the reduced mass the stretch of a bond to one of its atoms is too low, by up to about half where that atom is much the lighter. Reactants and products are each at their lowest found, and apart, from runs that aren't among those timed here. Atoms count as bonded within 1.22 times the sum of their covalent radii plus 0.1 Å, and hollows of different stacking aren't told apart.", "search": "The learned potential PET-MAD began 18 scans and 40 guesses with the bonds half made, and refined the lowest, which it also tried at 24 other places. Another learned potential climbed from 32 copies of the lowest tops. DFT tried 3 of the lowest paths, and a lower one may exist. Moves between sites and conformers are taken to be faster than the step. One calculator jumped between all these structures, which is the likely cause of any warning on its trajectory's energy.", "known_errors": ["Against 15 barriers of small molecules on Ru, Rh, Ir and NiAl, derived from measurements (three are those of functionals that match molecular beams, one of them RPBE), the mean absolute error was 0.41 eV (46% of the mean size) in rev-vdW-DF2, 0.50 (55%) in r²SCAN+rVV10, 0.35 (39%) in optB88-vdW and 0.16 (18%) in RPBE. On average rev-vdW-DF2 put the 7 from the gas 0.56 eV (77%) too low, the 5 splittings on the surface 0.29 eV (31%) too low and the 3 recombinations 0.28 eV (22%) too high. In rev-vdW-DF2, 29 differences between them of over 0.2 eV (0.87 on average) were 58% off, and 86% had the right sign. So rev-vdW-DF2 missed our pass mark (0.2 eV and 25%, with differences under 50% off and 85% right in sign). RPBE met it. Trends between faces are barely tested. No measured case had a halogen, a precursor or a large ligand, or was on Mo or a silicide.", "A random 162 steps were searched again on PET-MAD alone, about three times as hard and from another seed. In rev-vdW-DF2 its top was over 0.1 eV lower (about 14% of a typical barrier) in 24, and that much higher in 11. Only 10 of the lower ones were converged saddles that lead to the products, and those were at most 0.5 eV lower.", "As a test of the program alone, VASP made r²SCAN+rVV10 single points on the same structures for 1099 steps of smaller fragments without spin. Its barriers differed from our DFT code's by a mean 0.004 eV (0.6% of their mean size), and by at most 0.03."], "outcome": "On the lowest proposed path DFT found no saddle, and its start relaxed straight to the products. The top is no stationary point: DFT relaxed it with its reacting coordinates held where PET-MAD's path was highest, and with springs on any other bond within the adsorbate that was about to part.", "top_above_the_reactants_eV": {"rev-vdW-DF2": 0.26, "r²SCAN+rVV10": 0.26, "optB88-vdW": 0.24, "RPBE": 0.21, "range": "0.05 eV, 21% of their mean size (0.02 eV without RPBE)"}, "reaction_energy_eV": {"rev-vdW-DF2": 0.17, "r²SCAN+rVV10": 0.2, "optB88-vdW": 0.21, "RPBE": 0.09, "range": "0.12 eV, 72% of their mean size (0.04 eV without RPBE)", "signs": "agree"}, "rates": {"about": "By transition-state theory, at kT/h over the highest in free energy of the top and the two sides, with no tunnelling, diffusion or count of equivalent paths. Where two fragments meet, a constant is per site, and is to be multiplied by both coverages. The adsorbate's atoms vibrate harmonically on a rigid slab, with imaginary modes and those under 50 cm⁻¹ raised to that, which understates the entropy of what is loosely bound.", "°C": [200, 300, 400], "forward": {"rev-vdW-DF2_zero_point_change_to_the_top_eV": 0.0, "rev-vdW-DF2_prefactor_over_the_top_at_300_°C_per_s": "2.1e+12", "log10_rate_constant_per_s": {"rev-vdW-DF2": [9.6, 10.1, 10.4], "r²SCAN+rVV10": [9.5, 10.0, 10.4], "optB88-vdW": [9.8, 10.2, 10.5], "RPBE": [10.1, 10.5, 10.8], "range": [0.6, 0.5, 0.4], "range_without_RPBE": [0.3, 0.2, 0.1]}}, "backward": {"rev-vdW-DF2_zero_point_change_to_the_top_eV": 0.01, "rev-vdW-DF2_prefactor_over_the_top_at_300_°C_per_s": "1.7e+12", "log10_rate_constant_per_s": {"rev-vdW-DF2": [11.2, 11.4, 11.5], "r²SCAN+rVV10": [11.5, 11.6, 11.7], "optB88-vdW": [11.8, 11.9, 11.9], "RPBE": [10.9, 11.2, 11.3], "range": [0.9, 0.7, 0.6], "range_without_RPBE": [0.6, 0.5, 0.4]}}}, "in_rev-vdW-DF2": {"apart": {"cyclo[C(CH3)(SiI)CHCHCHCH]*": "Si to 2 Hf and 1 Si; I to 1 Hf; C to 1 Hf (×2)", "cyclo[C(CH3)(Si)CHCHCHCH]*": "Si to 3 Hf and 1 Si; C to 1 Hf (×2)", "I*": "I to 1 Hf"}, "along_the_path": {"top": {"eV_against_the_top_on_the_structures_mesh": 0.0, "parting_Si6–I7_Å": 3.28, "bonded": "Si to 2 Hf and 1 Si; I to 1 Hf; C to 1 Hf"}, "after": {"eV_against_the_top_on_the_structures_mesh": -0.05, "parting_Si6–I7_Å": 3.88, "bonded": "Si to 2 Hf and 1 Si; I to 1 Hf; C to 1 Hf"}}, "at_the_top": {"bonds_to_the_slab_Å": {"Si6–Si(s)": [2.32], "Si6–Hf(s)": [2.55, 3.13], "I7–Hf(s)": [2.84], "C8–Hf(s)": [2.66]}, "own_bonds_Å": {"C1–C5": 1.52, "C5–Si6": 1.99, "C5–C8": 1.5, "C8–C10": 1.39, "C10–C12": 1.44, "C5–C14": 1.48, "C12–C14": 1.37}, "bader_charge_e": -0.72, "bader_charges_e": {"C1": 0.04, "C5": -0.5, "Si6": 0.4, "I7": -0.53, "C8": -0.23, "C10": -0.07, "C12": -0.02, "C14": -0.05}, "work_function_eV": {"clean": 4.4, "with_it": 4.12}, "d_band_centre_of_the_bonded_atoms_when_clean_eV": 1.4, "largest_move_of_a_slab_atom_Å": 0.26, "wavenumbers_cm-1": "14i 33 41 65 70 107 117 154 174 208 252 262 277 313 436 561 569 693 716 757 799 851 855 915 945 1007 1026 1036 1063 1163 1183 1258 1354 1369 1395 1433 1439 1500 2938 3002 3028 3037 3105 3113 3129", "structure_Å": "C1 0.00 0.00 3.98; H2 -0.48 0.82 3.43; H3 0.63 0.42 4.78; H4 -0.80 -0.60 4.44; C5 0.85 -0.85 3.05; Si6 -0.06 -1.58 1.44; I7 -3.11 -1.36 2.64; C8 2.00 -0.17 2.36; H9 1.99 0.90 2.13; C10 3.13 -0.96 2.49; H11 4.14 -0.68 2.20; C12 2.78 -2.18 3.18; H13 3.47 -3.00 3.37; C14 1.47 -2.10 3.56; H15 0.91 -2.85 4.12; Hf(s) 0.01 -2.70 -0.85; Hf(s) 2.12 -0.16 -0.29; Si(s) -0.69 0.05 -0.08; Hf(s) -3.00 -1.30 -0.20"}}, "notes": ["Another path has a saddle in rev-vdW-DF2, at +0.17 eV from this top."], "run_times": ["a search for a fragment's poses with the learned potential PET-MAD (63 atoms): 740 s on 16 vCPUs (Intel Xeon).", "a search for a step's saddles with the learned potential PET-MAD (63 atoms): 568 s on 16 vCPUs (AMD EPYC).", "rev-vdW-DF2 search for a saddle and its ends in our DFT code, with the learned potential PET-MAD choosing the steps, 2 runs (63 atoms): 431 to 652 s each on 16 vCPUs (AMD EPYC).", "rev-vdW-DF2 relaxation of a slab in our DFT code (48 atoms): 69 s on 16 vCPUs (Intel Xeon).", "rev-vdW-DF2 single point on a slab in our DFT code, with a search for lower electronic states, 3 runs (48 to 63 atoms): 46 to 610 s each on 16 vCPUs (AMD EPYC, Intel Xeon).", "r²SCAN+rVV10 single point on a slab in our DFT code, with a search for lower electronic states, 2 runs (48 to 63 atoms): 94 to 307 s each on 16 vCPUs (AMD EPYC, Intel Xeon).", "optB88-vdW single point on a slab in our DFT code, with a search for lower electronic states, 2 runs (48 to 63 atoms): 54 to 55 s each on 16 vCPUs (AMD EPYC, Intel Xeon).", "RPBE single point on a slab in our DFT code, with a search for lower electronic states, 2 runs (48 to 63 atoms): 33 to 37 s each on 16 vCPUs (AMD EPYC).", "searches for saddles and their ends with a learned potential, and not DFT (63 atoms): 16 s on one shared H100.", "rev-vdW-DF2 force constants of an adsorbate by finite differences in our DFT code, 3 runs (63 atoms): 458 to 915 s each on 16 vCPUs (AMD EPYC, Intel Xeon)."]}